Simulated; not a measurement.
{"formula": "BaSi2P2", "space_group": "P4_2mc", "property": "point defect", "of": {"defect": "O on P's site"}, "method": {"name": "r²SCAN supercell at one k-point, searched from several starting structures in PBEsol, corrected for its size, and set against HSE06's band edges", "program": "VASP 6.6.1, with our DFT code for the band edges and the permittivity, and pydefect 0.10.1 for the correction"}, "notes": ["Charges from +1 to −1 were calculated, in a supercell of 60 atoms whose images lie 10.6 Å apart. There, at one mean-value k-point, away from Γ, VASP relaxed eleven defect structures with PBEsol, and then, with r²SCAN, the best at each charge that the defect held. A relaxation stops, often at its first step in the second functional, once it is predicted to gain under 4 meV more in the first or 8 meV in the second, and that gain is counted. One that runs out of steps may have up to 50 meV left. The size correction (after Kumagai and Oba) uses a static permittivity of 14.7 to 16.7 by axis.", "O₂ is taken as no richer than at 1000 K and 1 bar, and all else is at 0 K.", "Only the nearest neighbours are listed, so longer bonds may be left out."], "structure": {"cell": {"a": 7.509, "c": 8.347}, "sites": [["Ba", "2a", 0, 0, 0], ["Ba", "2c", 0, 0.5, 0.0302], ["Si", "4e", 0.1671, 0.5, 0.6136], ["Si", "4e", 0.3347, 0.5, 0.3704], ["P", "8f", 0.2382, 0.257, 0.7578]], "relaxed_in": "r²SCAN", "starting_structure": "a guess, made by putting other elements into another crystal's structure, and relaxing or resizing it with learned potentials"}, "values": {"host_band_gap_eV": 1.34, "stable_charges": [1, -1], "transition_levels": [{"charges": "+1/-1", "above_valence_band_eV": 1.08, "below_conduction_band_eV": 0.26}], "formation_energy_with_fermi_level_at_valence_band_top_eV": {"+1": 0.96, "-1": 3.12}, "formation_energy_with_fermi_level_in_mid_gap_eV": 1.63, "growth_for_these_energies": {"favours_the_defect": "most", "chemical_potentials_from_elements_at_0_K_eV": {"O": -4.74, "P": -0.77}, "in_equilibrium_with": ["elemental Si", "solid BaSiO₃ from the Materials Project", "solid Ba₃Si₂P₄ (structure by analogy)"]}}, "ground_state": {"method": "r²SCAN", "program": "our DFT code", "energy_above_hull_meV_per_atom": 0, "magnetic_order": "none"}, "notes_on_the_results": {"notes": ["Aligned by the mean electrostatic potential, HSE06's valence-band top lies 0.26 eV below r²SCAN's, and its conduction-band bottom 0.20 eV above r²SCAN's, whose gap is 0.87 eV with the supercell's settings. Unless it is said below, a deep level stays put while those edges move, so its depth changes by that edge's shift.", "The level (+1/−1) takes more than one electron at once (negative U), and there the charge 0 lies 0.22 eV higher by a hydrogen-like estimate.", "At a charge of +1, it has 2 Si at 1.74 Å, where P had 2 Si at 2.25 Å, and lies 0.7 Å off the site. At a charge of −1, it has 1 Si at 1.64 Å, where P had 2 Si at 2.25 Å (of which 1 Si is now 3.26 Å away), and lies 1.0 Å off the site.", "The remaining notes are on the crystal's structure and ground state.", "At its size, the gap in r²SCAN is typically 20 to 40% too narrow, by our tests, and can be under half the real one."], "on_the_method": {"known_error": "Twenty donors' levels were 0.15 eV from measured ones on average, but the seven deeper than 0.1 eV were 0.4 off and the worst 1.4; formation energies were 0.5 eV off for Schottky and Frenkel pairs, nearly all in halides, and a like calculation of neutral oxygen vacancies was 0.8 eV off."}}, "run_times": {"this_property": ["Our DFT code, r²SCAN single point (20 atoms, 3×3×3 k-mesh): 17 s on 4 vCPUs (Intel Xeon).", "Our DFT code, HSE06 single point with band energies (20 atoms, 32 k-points, bands at 2 k-points): 4.5 min on 16 vCPUs (Intel Xeon).", "Our DFT code, r²SCAN single point with band energies (20 atoms, 54 k-points, bands at 4 k-points): 25 s on 4 vCPUs (Intel Xeon).", "Our DFT code, r²SCAN DFPT Γ-point phonons, permittivity and Born charges with their ground state (20 atoms, 48 k-points, further k-points of its own for the field's response): 1.7 min on 16 vCPUs (AMD EPYC).", "pydefect, finite-size charge corrections, 10 runs: 2 to 3 s each on 4 vCPUs, summing to 22 s.", "Its runs, timed or not, include those on the perfect crystal, and any on an element, but not those behind its hull of competing phases."]}}